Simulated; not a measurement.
{"formula": "Zn8TeSe7", "space_group": "F-43m", "property": "Raman spectrum", "method": {"name": "harmonic modes at Γ, from force constants, Born charges and Raman tensors by perturbation theory in r²SCAN, with Placzek's formula for a powder's areas at 532 nm and 300 K, off resonance", "program": "The DFT code, with our own scripts for the modes, their symmetries and their areas", "known_error": "In our tests on 40 insulators, half of 110 measured Raman lines were met within 1.4%, and nine in ten within 7%; the line of largest area was the one that is measured strongest in 8 of 10 crystals (whose spectra we took from memory), and no efficiency was set against a measured one."}, "notes": ["Strongest means of largest area. Widths aren't calculated, and a narrow line may stand taller.", "Only a few kinds of bond are examined in naming a mode's motion, so it may also stretch others.", "The values leave out spin–orbit coupling.", "The remaining notes are on the crystal's structure and ground state.", "The gap in r²SCAN is typically 20 to 30% too narrow, by our tests.", "With spin–orbit coupling a gap in r²SCAN is usually too narrow, so it needn't be nearer the real one than the gap without."], "caution": "Some of these results are doubtful; see the notes after them.", "values": {"lines_allowed_by_symmetry": 14, "strongest_line_cm-1": 174, "strongest_line_percent_of_area": 26, "strongest_line_efficiency_1e-9_per_cm_per_sr": 24, "total_efficiency_1e-9_per_cm_per_sr": 93, "lines": [{"frequency_cm-1": 51, "symmetry": "T2", "area_percent_of_strongest": 8, "kinetic_energy_and_motion": "Zn 45%, Te 30%, Se 25%"}, {"frequency_cm-1": 54, "symmetry": "E", "area_percent_of_strongest": 11, "kinetic_energy_and_motion": "Zn 53%, Se 47%"}, {"frequency_cm-1": 70, "symmetry": "T2", "area_percent_of_strongest": 14, "kinetic_energy_and_motion": "Zn 60%, Se 33%"}, {"frequency_cm-1": 166, "symmetry": "T2", "area_percent_of_strongest": 5, "kinetic_energy_and_motion": "Zn 59%, Se 30%"}, {"frequency_cm-1": 174, "symmetry": "A1", "area_percent_of_strongest": 100, "kinetic_energy_and_motion": "Zn 63%, Se 37%"}, {"frequency_cm-1": 187, "symmetry": "T2", "area_percent_of_strongest": 8, "kinetic_energy_and_motion": "Se 79%, Te 15%"}, {"frequency_cm-1": 191, "symmetry": "E", "area_percent_of_strongest": 2, "kinetic_energy_and_motion": "Zn 84%, Se 16%; stretches Zn–Se"}, {"frequency_cm-1": 196, "symmetry": "T2", "area_percent_of_strongest": 32, "kinetic_energy_and_motion": "Se 51%, Zn 49%; stretches Zn–Se"}, {"frequency_cm-1": 198, "symmetry": "A1", "area_percent_of_strongest": 99, "kinetic_energy_and_motion": "Zn 90%"}, {"frequency_cm-1": 199, "symmetry": "T2", "area_percent_of_strongest": 6, "kinetic_energy_and_motion": "Se 55%, Zn 41%; stretches Zn–Se"}, {"frequency_cm-1": 203, "symmetry": "T2", "area_percent_of_strongest": "<1", "kinetic_energy_and_motion": "Zn 50%, Se 31%, Te 19%; stretches Zn–Te and Zn–Se"}, {"frequency_cm-1": 203, "symmetry": "E", "area_percent_of_strongest": 4, "kinetic_energy_and_motion": "Zn 63%, Se 37%; stretches Zn–Se"}, {"frequency_cm-1": 209, "symmetry": "A1", "area_percent_of_strongest": 81, "kinetic_energy_and_motion": "Se 53%, Zn 47%"}, {"frequency_cm-1": 209, "symmetry": "T2", "area_percent_of_strongest": 14, "kinetic_energy_and_motion": "Se 50%, Zn 47%; stretches Zn–Se"}], "optical_modes_by_where_symmetry_allows_them": {"Raman": "3A1 + 3E", "Raman and infrared": "8T2", "neither Raman nor infrared": "4T1"}, "mean_electronic_permittivity": 6.63}, "structure": {"cell": {"a": 11.449}, "sites": [["Zn", "16e", 0.1299, 0.1299, 0.1299], ["Zn", "16e", 0.6247, 0.6247, 0.6247], ["Te", "4a", 0, 0, 0], ["Se", "4b", 0.5, 0.5, 0.5], ["Se", "24g", 0.5005, 0.25, 0.25]], "relaxed_in": "r²SCAN", "starting_structure": "an ordered model of a disordered alloy, made by putting other elements into a structure from the Materials Project or the Crystallography Open Database and relaxing it with the learned potential PET-OMat"}, "ground_state": {"method": "r²SCAN", "program": "dft", "energy_above_hull_meV_per_atom": 13, "magnetic_order": "none"}, "notes_on_the_results": {"notes": ["The line at 198 cm⁻¹ is 99% as strong as the strongest, so a small error could make them change places.", "In the vibration at 174 cm⁻¹, with the largest move of an atom taken as 0.1 Å, the first-order changes of length include −0.02 to +0.10 Å for Zn–Se (2.45 to 2.48 Å long, and changing most at 2.47) and −0.08 Å for Zn–Te (2.58 Å long).", "With a least direct gap of only 1.60 eV in r²SCAN, the Raman strengths are rough, and in our test a gap of 1.2 eV gave ZnO the wrong strongest line. They grow fast as a gap narrows, so any error in the gap shows in them, and a laser of 2.33 eV that is near the real gap, or above it, gives other strengths, by resonance.", "Polar modes are given at their transverse frequencies, with only the Raman area that is scattered within about 15 cm⁻¹ of those. Their longitudinal and oblique waves scatter at other frequencies, up to 242 cm⁻¹, and are left out of the lines, the total and the shares.", "A separate calculation of its harmonic spectrum, by frozen waves, found no imaginary mode at its own wavevectors."]}, "run_times": {"this_property": ["r²SCAN DFPT Γ-point phonons, permittivity and Born charges with their ground state (16 atoms, 4×4×4 k-mesh, further k-points of its own for the field's response): 81 s on 16 vCPUs (AMD EPYC).", "r²SCAN DFPT Raman tensors and χ⁽²⁾ with their ground state (16 atoms, 3×3×3 k-mesh, 5×5×5 k-mesh for the density and further k-points of its own for the field's response): 8.4 min on 16 vCPUs (AMD EPYC).", "Together these used 2.6 vCPU-hours."]}}